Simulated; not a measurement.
{"formula": "PtS2", "space_group": "P-3m1", "property": "relaxed structure and ground state", "method": {"name": "PBEsol", "program": "VASP 6.6.1", "in_general": "The crystal is relaxed with density functional theory in VASP, a plane-wave PAW code, using PBEsol, a GGA functional, with spin. DFT starts from a learned potential's guess (PET-MAD or PET-OMat) where that lies near the starting structure, and from the starting structure too where the guess goes far. A few collinear magnetic orders are tried wherever a moment survives, and the relaxation keeps the starting symmetry unless such an order lowers it. All this is at 0 K, for perfectly ordered crystals, without zero-point energy, spin–orbit coupling, a Hubbard U or long-range dispersion forces. VASP gives the energies, forces and stresses, and our own optimiser moves the atoms and the cell, with the stress corrected for the finite cutoff."}, "values": {"volume_Å3_per_atom": 17.65, "density_g_per_cm3": 8.13, "formation_energy_eV_per_atom": -0.423, "band_gap_eV": 0.18, "least_direct_gap_eV": 0.66, "magnetic_order": "none"}, "structure": {"cell": {"a": 3.57, "c": 4.798}, "sites": [["Pt", "1a", 0, 0, 0], ["S", "2d", "1/3", "2/3", 0.2497]], "relaxed_in": "PBEsol", "starting_structure": "a measured one from the Crystallography Open Database", "before_relaxation": {"space_group": "P-3m1", "cell": {"a": 3.537, "c": 5.019}, "sites": [["Pt", "1a", 0, 0, 0], ["S", "2d", "1/3", "2/3", 0.25]]}}, "measured": ["Measured at an unlisted temperature: a = 3.537 Å and c = 5.019 Å (Zeitschrift für Physikalische Chemie, Abteilung B: Chemie der Elementarprozesse, Aufbau der Materie 2, 349, 1929; COD 1541044). Cells that old were often given in kX units, and so may be 0.2% too short. The relaxed volume is 2.6% smaller. In the measured cell, the relaxed fractional coordinates put every atom within 0.01 Å of its measured place."], "notes_on_the_results": {"notes": ["Relaxed PtS₂: space group P-3m1, 3 atoms in the primitive cell, 17.65 Å³ per atom, 8.13 g/cm³", "Neighbours: Pt has 6 S at 2.38 Å [PtS₆ octahedron, angles 83 to 97°]. S has 3 Pt at 2.38 Å. The shortest Pt–Pt distance is 3.57 Å.", "The strongest bonds, judged by their lengths, form layers, and the shortest contact between those is S–S at 3.16 Å.", "Formation energy: −0.423 eV per atom, from fcc Pt (space group Fm-3m) and orthorhombic S₈ (space group Fddd).", "Magnetism: no moments survive from a start with parallel spins.", "Band gap (PBEsol): 0.18 eV, indirect, from Γ to a point near k = (0, 0.29, 0.28). The least direct gap is 0.66 eV, at a point near k = (0, 0.27, 0.26). Here k is in the reciprocal axes of the conventional cell."]}, "run_times": {"this_calculation": ["VASP, PBEsol single point, 2 runs (3 atoms): 9 s (576 k-points) and 12 s (100 k-points, spin-polarised, light settings) on 16 vCPUs (AMD EPYC).", "The learned potential PET-OMat, finite-difference Hessian to precondition DFT's relaxation, 3 runs (3 atoms): 8 to 10 s each on 4 vCPUs (AMD EPYC), summing to 27 s.", "VASP, PBEsol relaxation, 3 runs (3 atoms): from 30 s (240 k-points, 4 steps) to 43 s (100 k-points, 6 steps) on 16 vCPUs (AMD EPYC), summing to 1.8 min.", "VASP, PBEsol single point with band energies (3 atoms, 450 k-points, bands at 312 k-points): 20 s on 16 vCPUs (AMD EPYC).", "Together these used 41 vCPU-minutes."]}}